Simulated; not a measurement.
{"formula": "FeN2F2", "space_group": "C2/m", "property": "orbital make-up of the electronic states", "method": {"name": "r²SCAN+rVV10, with Löwdin's projections of the states", "program": "our DFT code", "known_error": "In our tests on 61 crystals, our DFT code and VASP agreed within 0.05 eV on a centre and 1 point on a share nine times in ten, but another choice of orbitals often changes a share by 10 to 60% of itself, and typically moves a centre by 0.1 eV, or by 0.3 for an early metal's d and 0.7 for a metal's p."}, "notes": ["Our DFT code projects the states on free atoms' orbitals, made orthogonal by Löwdin's method, and our own script averages over energy, so counts and shares are approximate.", "A shell's centre is the mean energy of the middle 80% of its filled states, over all its element's atoms, and its marks are the means around their 10% and 90% points. Its count includes its share of the bonds, so a formally empty shell has one too.", "What a shell has below the lowest energy that is counted, as in the 2s bands of N, O and F, is left out, so its count can be short.", "Energies are from the valence-band top, and states are counted down to −12 eV. A shell may have gaps between its marks, so its centre is a mean and needn't be a level. Weight in a distant band can pull a mark far out, and the centre too.", "The shares of the highest filled and the lowest empty state are means over any states that are degenerate with them. Those within 0.3 eV can differ, since a flatter band nearby can outweigh that state.", "The rest of the states lies in shells that aren't named, such as most elements' outer s, or in no orbital, as between the atoms. Most metals' empty p shells aren't projected on, so their neighbours' counts and shares take in part of that weight.", "The remaining notes are on the crystal's structure and ground state.", "Without a U, the gap in r²SCAN+rVV10 of a compound with moments on an open d shell can be several times too narrow.", "r²SCAN+rVV10 can choose the wrong magnetic order, or give one to a crystal that really has none."], "caution": "The crystal's structure or ground state is in some doubt; see the notes after the results.", "values": {"filled_shells": {"Fe 3d": {"electrons_per_atom": 6.2, "centre_eV": -3.11, "lower_mark_eV": -6.9, "upper_mark_eV": -0.3}, "N 2p": {"electrons_per_atom": 3.0, "centre_eV": -7.34, "lower_mark_eV": -9.2, "upper_mark_eV": -5.9}, "F 2p": {"electrons_per_atom": 5.7, "centre_eV": -6.54, "lower_mark_eV": -7.8, "upper_mark_eV": -4.5}}, "shares_within_0.3_eV_of_the_valence_band_top_percent": {"Fe 3d": 94, "F 2p": 3, "the rest": 3}, "shares_within_0.3_eV_of_the_conduction_band_bottom_percent": {"Fe 3d": 94, "F 2p": 4, "N 2p": 1, "the rest": 2}, "shares_of_the_highest_filled_state_percent": {"Fe 3d": 92, "F 2p": 4, "the rest": 4}, "shares_of_the_lowest_empty_state_percent": {"Fe 3d": 94, "F 2p": 4, "the rest": 1}}, "structure": {"cell": {"a": 5.752, "b": 3.249, "c": 7.926, "beta": 107.34}, "sites": [["Fe", "2a", 0, 0, 0], ["N", "4i", 0.4974, 0, 0.4314], ["F", "4i", 0.2894, 0, 0.8847]], "relaxed_in": "r²SCAN+rVV10", "starting_structure": "a calculated one from the Alexandria database"}, "ground_state": {"method": "r²SCAN+rVV10", "program": "our DFT code", "energy_above_hull_meV_per_atom": 87, "magnetic_order": "antiferromagnetic"}, "notes_on_the_results": {"notes": ["The remaining notes are on the crystal's structure and ground state.", "In its magnetic order, a distortion strains the crystal by up to 2.6% and shifts atoms by up to 0.07 Å, which is averaged out in the structure that is given."]}, "run_times": {"this_property": ["Our DFT code, r²SCAN+rVV10 single point with density of states (10 atoms, 160 k-points, 1,360-point k-mesh for the density of states, spin-polarised): 40 s on 16 vCPUs (AMD EPYC)."]}}